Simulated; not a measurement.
{"formula": "BiTaO4", "space_group": "Pnna", "property": "relaxed structure and ground state", "method": {"name": "r²SCAN+D3", "program": "dft", "in_general": "The crystal is relaxed with density functional theory in a plane-wave PAW code, using r²SCAN+D3, with spin. That is r²SCAN, a meta-GGA functional, with the D3(BJ) correction for dispersion forces. DFT starts from a learned potential's guess (PET-MAD or PET-OMat) where that lies near the starting structure, and from the starting structure too where the guess goes far. A few collinear magnetic orders are tried wherever a moment survives, and the relaxation keeps the starting symmetry unless such an order lowers it. All this is at 0 K, for perfectly ordered crystals, without zero-point energy, spin–orbit coupling or a Hubbard U. D3 adds an attraction between pairs of atoms, whose strength goes by their elements and their numbers of neighbours. It is used with Becke–Johnson damping and without its three-body term. D4 has one, but its pair terms differ too, since they depend on charges and have other fitted numbers. In the binding between layers, chains or molecules, that difference outweighed the triples in about half of 38 crystals that we compared. For some elements the pairs' strength can change abruptly with the number of neighbours, which put steps of up to 75 meV per atom in the energies of their measured crystals as we scaled the cells. Such steps turned up with Cr, Mn, Fe, Co, Ni, Ge, Mo, Tc, Ru, Pd, In, Sn, W, Re, Tl and Pb, though seldom with some of them.", "caveats": ["Spin–orbit coupling, which is left out, may narrow this gap. In our tests on 266 insulators with bismuth, pooled over methods from PBE and r²SCAN to hybrids and G₀W₀, it took 0.45 eV off the gap in the median, and up to 1.7."]}, "values": {"volume_Å3_per_atom": 13.7, "density_g_per_cm3": 9.17, "formation_energy_eV_per_atom": -2.448, "band_gap_eV": 3.56, "least_direct_gap_eV": 3.59, "magnetic_order": "none"}, "structure": {"cell": {"a": 5.639, "b": 11.75, "c": 4.963}, "sites": [["Bi", "4c", 0.25, 0, 0.2241], ["Ta", "4d", 0.6376, 0.25, 0.25], ["O", "8e", 0.0851, 0.0978, 0.9138], ["O", "8e", 0.1411, 0.6947, 0.0056]], "relaxed_in": "r²SCAN+D3", "starting_structure": "a measured one from the Crystallography Open Database", "before_relaxation": {"space_group": "Pnna", "cell": {"a": 5.638, "b": 11.773, "c": 4.961}, "sites": [["Bi", "4c", 0.25, 0, 0.2208], ["Ta", "4d", 0.6371, 0.25, 0.25], ["O", "8e", 0.081, 0.093, 0.906], ["O", "8e", 0.136, 0.697, 0.037]]}}, "measured": ["Measured at an unlisted temperature: a = 5.638 Å, b = 11.773 Å and c = 4.961 Å (Lee et al., Journal of Solid State Chemistry 174, 310, 2003; COD 1532721). The relaxed volume is 0.1% smaller. In the measured cell, the relaxed fractional coordinates put every atom within 0.17 Å of its measured place."], "notes_on_the_results": {"notes": ["Relaxed BiTaO₄: space group Pnna, 24 atoms in the primitive cell, 13.70 Å³ per atom, 9.17 g/cm³", "Neighbours: Bi has 6 O (2 at 2.13, 2 at 2.32 and 2 at 2.72 Å). Ta has 6 O (2 at 1.89, 2 at 1.99 and 2 at 2.09 Å) [TaO₆ octahedron, uneven bonds, angles 81 to 98°]. O1 has 1 Ta at 1.99 Å and 2 Bi at 2.13 and 2.32 Å. O2 has 2 Ta at 1.89 and 2.09 Å (141° apart) and 1 Bi at 2.72 Å. The shortest Bi–Bi distance is 3.59 Å, Bi–Ta 3.66 Å and Ta–Ta 3.76 Å.", "DFT ends in this structure both from the starting structure and from a learned potential's guess.", "Formation energy: −2.448 eV per atom, from rhombohedral Bi (space group R-3m), bcc Ta (space group Im-3m) and O₂ molecules.", "Magnetism: no moments survive from a start with parallel spins.", "Band gap (r²SCAN+D3): 3.56 eV, indirect, from Γ to a point near k = (0.19, 0, 0). At their nearest, the two edges' k-points lie 0.21 Å⁻¹ apart. The least direct gap is 3.59 eV, at Γ. Spin–orbit coupling, which is left out, may narrow this gap. In our tests on 266 insulators with bismuth, pooled over methods from PBE and r²SCAN to hybrids and G₀W₀, it took 0.45 eV off the gap in the median, and up to 1.7. Here k is in the reciprocal axes of the conventional cell."]}, "run_times": {"this_calculation": ["r²SCAN+D3 single point, 3 runs (24 atoms): from 48 s (120 k-points) to 69 s (24 k-points, spin-polarised) on 4 vCPUs (Intel Xeon), summing to 3.0 min.", "r²SCAN+D3 relaxation, 2 runs (24 atoms, 8 steps): 2.1 min (24 k-points) and 2.5 min (16 k-points) on 4 vCPUs (Intel Xeon).", "r²SCAN+D3 single point with band energies (24 atoms, 24 k-points, bands at 71 k-points): 12 s on 16 vCPUs (AMD EPYC).", "r²SCAN+D3 single point with band energies (24 atoms, 24 k-points, bands at 16 k-points): 37 s on 4 vCPUs (Intel Xeon).", "s-dftd3, D3 dispersion energies at several volumes (24 atoms): 1 s on 4 vCPUs (AMD EPYC).", "Together these used 36 vCPU-minutes."]}}